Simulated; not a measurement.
{"material": "amorphous Hf₇₆Ta₁₇Zr₇ oxide", "nominal_atomic_percent": {"Hf": 24.64, "O": 67.59, "Ta": 5.51, "Zr": 2.27}, "how_its_cells_were_made": "The learned potential PET-MAD-S 1.6 cooled 6 melts of about 101 atoms (starting temperature 4100 to 4500 K) at 90 to 99 K/ps, with its pressure corrected to DFT's, to 45% of their starting temperature, and then to 300 K in a few ps. VASP, in r²SCAN+rVV10 without spin, then relaxed each glass's atoms and volume at 0 K. Springs kept the hot anions from pairing. So fast a quench leaves more disorder than a real glass has, and the composition may really crystallise or unmix.", "cells": 6, "density": {"method": "The volume that VASP's r²SCAN+rVV10 gave after the learned potential's quench.", "known_error": "It was 4% from the measured density (root mean square) in 45 oxide glasses and dense films.", "g_per_cm3": 9.02}, "thermal_conductivity": {"method": "Calculated by the harmonic theory of Allen and Feldman, in r²SCAN+rVV10 without spin, by our plane-wave PAW DFT code. That relaxed each cell's atoms again at its volume, to 0.003 eV/Å, and found its force constants by perturbation theory, at 500 eV and Γ. They were interpolated to 4×4×4 wavevectors, with the long-ranged forces of the Born charges. A mode's diffusivity sums its couplings to the others by the heat flux, and we gave that sum's delta function a Gaussian's standard deviation of 1.1 meV, which is four spacings of the lower half of the modes. The modes have Bose–Einstein statistics, and the structure is frozen at every temperature. Anharmonicity, the long free paths of sound waves, any electrons' heat and a film's interfaces are left out.", "known_error": "It usually reads low, and it failed its check on films. For about 55 bulk oxide glasses at room temperature, it gave a median 0.8 of the measured value, and 0.65 to 1.1 for eight in ten. About a quarter of those were measured as diffusivities, which we multiplied by our own heat capacities. For 19 oxide and nitride films the median was 0.8 too, but that range was 0.5 to 1.6, and it predicted the changes between one laboratory's films no better than assuming none. In–Zn and In–Ga–Zn oxides read 0.45 to 0.75, and no oxide of Hf or Zr could be checked. Other temperatures are nearly unchecked, and the cold values can be much lower still, as Si₃N₄'s was at 100 K.", "numerical_tests": "In tests on three to fourteen oxide cells each, other k-points, a higher cutoff or HSE06 moved the value at 300 K by under 2%. Twice the atoms moved Al₂O₃'s by 2%, and SiO₂'s by −1 ± 8%. VASP's force constants, with our own sum, agreed within 3% in two cells.", "cautions": ["Some of these results are doubtful; see the notes after them."], "at_300_k_w_per_m_k": 0.858, "its_standard_error_over_the_cells": 0.01, "by_cell_at_300_k_w_per_m_k": {"1": 0.887, "2": 0.857, "3": 0.824, "4": 0.876, "5": 0.814, "6": 0.893}, "thermal_diffusivity_at_300_k_mm2_per_s": 0.339, "by_temperature_w_per_m_k": {"100 K": 0.42, "150 K": 0.58, "200 K": 0.703, "250 K": 0.793, "300 K": 0.858, "400 K": 0.941, "500 K": 0.988, "600 K": 1.02}, "notes_on_the_results": {"cautions": ["In cells 3 and 6, some interpolated modes away from Γ are imaginary, and are left out."]}}, "minimum_thermal_conductivity": {"method": "Cahill and Pohl's formula, for comparison, with the speeds of sound from Voigt's averages of VASP's r²SCAN+rVV10 elastic constants. For those a learned potential proposed how the ions follow a strain.", "known_error": "For about 75 oxides and nitrides, the value at 300 K was a median 1.0 times the measured one, and 0.7 to 1.6 for eight in ten. Such cells' Young's moduli average about a fifth under the measured ones, so the speeds are probably a tenth low.", "longitudinal_and_transverse_speeds_km_per_s": [4.76, 2.47], "at_300_k_w_per_m_k": 0.91, "at_high_temperature_w_per_m_k": 1.0}, "thermodynamics": {"method": "Our harmonic sums over the same r²SCAN+rVV10 modes of our DFT code, at constant volume.", "known_error": "They weren't checked against measurements. They leave out anharmonicity, expansion, the glass transition and the configurational entropy.", "heat_capacity_j_per_g_k": {"100 K": 0.118, "150 K": 0.176, "200 K": 0.221, "250 K": 0.255, "300 K": 0.28, "400 K": 0.313, "500 K": 0.331, "600 K": 0.343}, "vibrational_entropy_at_300_k_j_per_k_and_mole_of_atoms": 20.1, "zero_point_energy_mev_per_atom": 68.7}, "vibrations": {"method": "Our sums over the same harmonic r²SCAN+rVV10 modes and Allen–Feldman diffusivities of our DFT code, with the cells pooled. A participation ratio is 1 where all atoms share a mode's energy equally.", "known_error": "They weren't checked against measurements. In four cells of various glasses, VASP's wavenumbers agreed within about 5 cm⁻¹ (root mean square). So small a cell describes the lowest band poorly, and overstates a localised mode's participation ratio.", "columns": ["per cent of the modes", "their mean diffusivity in mm²/s", "per cent of the conductivity at 300 K", "their mean participation ratio at Γ", "per cent of the infrared intensity at Γ, by the Born charges of every cell"], "by_wavenumber_per_cm": {"0 to 50": [1.9, 0.805, 6.0, 0.16, 0.1], "50 to 100": [8.0, 0.473, 14.6, 0.24, 0.8], "100 to 150": [10.0, 0.398, 15.1, 0.27, 1.5], "150 to 200": [9.0, 0.34, 11.3, 0.33, 3.3], "200 to 250": [8.5, 0.261, 7.9, 0.35, 5.5], "250 to 300": [7.0, 0.267, 6.3, 0.35, 10.7], "300 to 350": [6.7, 0.304, 6.6, 0.34, 13.7], "350 to 400": [6.5, 0.319, 6.2, 0.34, 12.5], "400 to 450": [6.9, 0.316, 6.1, 0.33, 11.6], "450 to 500": [6.8, 0.294, 5.1, 0.31, 9.1], "500 to 550": [6.1, 0.284, 4.1, 0.29, 8.7], "550 to 600": [5.3, 0.286, 3.3, 0.26, 6.2], "600 to 650": [4.6, 0.302, 2.7, 0.27, 5.2], "650 to 700": [3.3, 0.31, 1.8, 0.26, 3.1], "700 to 750": [3.2, 0.307, 1.5, 0.26, 2.5], "750 to 800": [2.8, 0.244, 0.9, 0.2, 2.1], "800 to 850": [2.0, 0.143, 0.4, 0.13, 1.4], "850 to 900": [1.0, 0.086, 0.1, 0.06, 1.2], "900 to 950": [0.5, 0.061, 0.0, 0.04, 0.6], "950 to 1000": [0.1, 0.03, 0.0, 0.03, 0.2]}}, "dielectric_response": {"method": "Perturbation theory in r²SCAN+rVV10 by our DFT code, on a shifted 2×2×2 mesh, with the ions' part from the harmonic modes at Γ. One soft mode can dominate that part in a cell, so these are medians over every cell.", "known_error": "These weren't themselves checked against measurements. In 356 oxide cells both constants were a median 2% above those of a method in VASP, whose static constant erred by about 25% against measured oxides. That one was 1.6 to 1.8 times too high for five of nine films with much La or Zr, and only 0.4 to 0.6 of the four highest measured constants, those of Nb₂O₅, SrTa₂O₆, LaLuO₃ and a bismuth borate.", "electronic_dielectric_constant": 4.47, "static_dielectric_constant": 21.2, "mean_born_charges_e": {"Hf": 5.1, "O": -2.51, "Ta": 5.88, "Zr": 5.07}}, "run_times": ["r²SCAN+rVV10 relaxation, perturbation theory with a field and Allen–Feldman sums in our DFT code, 6 runs (98 to 102 atoms): 731 to 892 s each on 16 vCPUs (AMD EPYC)."]}